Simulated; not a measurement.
{"formula": "BiGaTe", "space_group": "Cm", "property": "point defect", "of": {"defect": "I on Te's site", "site": ["Te", "2a", 0.2502, 0, 0.6809]}, "method": {"name": "r²SCAN+rVV10 supercell at one k-point, searched from several starting structures in PBEsol, corrected for its size, and set against HSE06's band edges", "program": "VASP 6.6.1, with our DFT code for the band edges and the permittivity, and pydefect 0.10.1 for the correction"}, "notes": ["Charges from +1 to −1 were calculated, in a supercell of 48 atoms whose images lie 10.8 Å apart. There, at one mean-value k-point, away from Γ, VASP relaxed 13 defect structures with PBEsol, and then, with r²SCAN+rVV10, the best at each charge that the defect held. A relaxation stops, often at its first step in the second functional, once it is predicted to gain under 4 meV more in the first or 8 meV in the second, and that gain is counted. One that runs out of steps may have up to 50 meV left. The size correction (after Kumagai and Oba) uses a static permittivity of 9.5 to 13.8 by axis. Of two sites it is on the one that is lowest at a charge of +1, by 0.05 eV in PBEsol. Its other charges were started only there, and on another site its levels may differ.", "Only the nearest neighbours are listed, so longer bonds may be left out.", "The remaining notes are on the crystal's structure and ground state.", "The ground state's two gaps alone don't show whether spin–orbit coupling has inverted the bands.", "Without spin–orbit coupling, the gap in r²SCAN+rVV10 of a compound of Pb, Bi or Po can be far wider than the real one, as it is in PbTe and Bi₂Te₃.", "With spin–orbit coupling a gap in r²SCAN+rVV10 is usually too narrow, unless the bands are inverted, so it needn't be nearer the real one than the gap without."], "caution": "Some of these results are doubtful; see the notes after them.", "structure": {"cell": {"a": 16.307, "b": 4.151, "c": 6.856, "beta": 115.49}, "sites": [["Bi", "2a", 0, 0, 0], ["Bi", "2a", 0.4931, 0, 0.678], ["Ga", "2a", 0.1836, 0, 0.2512], ["Ga", "2a", 0.674, 0, 0.7872], ["Te", "2a", 0.2502, 0, 0.6809], ["Te", "2a", 0.7798, 0, 0.2101]], "relaxed_in": "r²SCAN+rVV10", "starting_structure": "a calculated one from the Alexandria database"}, "values": {"host_band_gap_eV": 1.5, "stable_charges": [1], "further_charges_may_be_stable": true, "transition_levels": [], "formation_energy_with_fermi_level_at_valence_band_top_eV": {"+1": 0.08}, "formation_energy_with_fermi_level_in_mid_gap_eV": 0.83, "growth_for_these_energies": {"favours_the_defect": "most", "chemical_potentials_from_elements_at_0_K_eV": {"I": -1.06, "Te": -0.83}, "in_equilibrium_with": ["the phases into which the crystal would decompose, in its place", "elemental Ga", "I₂ gas at 1000 K and 1 bar", "solid GaTe from the Materials Project"]}}, "ground_state": {"method": "r²SCAN+rVV10", "program": "our DFT code", "energy_above_hull_meV_per_atom": 52, "magnetic_order": "none"}, "notes_on_the_results": {"notes": ["Aligned by the mean electrostatic potential, HSE06's valence-band top lies 0.13 eV below r²SCAN+rVV10's, and its conduction-band bottom 0.20 eV above r²SCAN+rVV10's, whose gap is 1.16 eV with the supercell's settings. These values leave out spin–orbit coupling, which narrows the ground state's gap by 0.59 eV. Unless it is said below, a deep level stays put while those edges move, so its depth changes by that edge's shift.", "At a charge of +1, it has 3 Ga at 2.84 to 2.87 Å, where Te had 3 Ga at 2.67 Å, and lies 0.3 Å off the site. At a charge of −1, it has 3 Ga at 2.78 to 3.34 Å, where Te had 3 Ga at 2.67 Å, and lies 0.4 Å off the site, and 3 Bi atoms have moved 1.0 to 1.3 Å off their sites.", "These energies put the crystal 52 meV per atom above its competing phases of other formulas, so it is taken as level with them, which narrows the chemical potentials' range or fixes them.", "At a charge of −1 the defect can capture a hole from the valence-band top, which frees 1.31 eV. Its luminescence isn't settled, since its level (0/−1) turns on whether one of its orbitals moves with a band edge, which is in doubt, so these numbers are only for information. The atoms then move, by 36.2 amu^½ Å in mass-weighted distance, and give 0.56 eV to phonons, so the emission peaks at 0.75 eV. By the forces that set off that motion, the phonons' mean energy is 5 meV, and so the Huang–Rhys factor is 106. That makes the band 0.13 eV wide at half its height in the cold, and 0.40 eV at 300 K. The two states' parabolas cross 0.25 eV up, which is the classical barrier to capture without light. Any error in HSE06's gap passes into these energies. This capture is at the level (0/−1), 1.31 eV above the valence-band top and 0.19 eV below the conduction-band bottom. That isn't among the levels above, since the state at a charge of 0 misses being stable by 0.08 eV where it comes nearest. In that state, with one unpaired electron and 81% of the atoms' spin on eight Bi, it has 3 Ga at 2.85 to 2.87 Å, where Te had 3 Ga at 2.67 Å, and lies 0.3 Å off the site.", "The energy at a charge of −1 turns on whether one of its orbitals shifts with a band edge from r²SCAN to HSE06, so neither that nor its levels are settled. Whether a charge more negative than +1 is stable isn't known, since that turns on an energy that this method can't give.", "These numbers aren't settled, and are only for information. With the Fermi level at the valence-band top, the formation energy came out at 1.55 eV at a charge of 0 and 2.86 eV at −1. Counted from the valence-band top, the runs put the level (+1/−1) at 1.39 eV.", "I₂ is taken as no richer than at 1000 K and 1 bar, and all else is at 0 K. No growth is in equilibrium with so unstable a crystal. Its own atoms' chemical potentials are on average 0.05 eV higher than those that are used, and one element's may be many times that, which would shift the formation energies, but not the levels."], "on_the_method": {"known_error": "Twenty donors' levels were 0.15 eV from measured ones on average, but the seven deeper than 0.1 eV were 0.4 off and the worst 1.4; formation energies were 0.5 eV off for Schottky and Frenkel pairs, nearly all in halides, and a like calculation of neutral oxygen vacancies was 0.8 eV off."}}, "run_times": {"this_property": ["Our DFT code, r²SCAN single point, 2 runs (6 atoms): 8 s (48 k-points) and 18 s (200 k-points) on 4 vCPUs (AMD EPYC).", "Our DFT code, r²SCAN single point with band energies, 5 runs (6 atoms): from 10 s (48 k-points, bands at 11 k-points) to 24 s (135 k-points, bands at 4 k-points) on 4 vCPUs, summing to 90 s.", "Our DFT code, HSE06 single point with band energies (6 atoms, 80 k-points, bands at 5 k-points): 3.4 min on 16 vCPUs (Intel Xeon).", "Our DFT code, r²SCAN DFPT Γ-point phonons, permittivity and Born charges with their ground state (6 atoms, 135 k-points, 525-point k-mesh for the density and further k-points of its own for the field's response): 2.6 min on 16 vCPUs (Intel Xeon).", "pydefect, finite-size charge corrections, 14 runs: 2 to 3 s each on 4 vCPUs (Intel Xeon), summing to 30 s.", "Its runs, timed or not, include those on the perfect crystal, and any on an element, but not those behind its hull of competing phases."]}}